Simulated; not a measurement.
{"material": "amorphous SiO₂/largely crystalline HfO₂ with an oxide layer of 75% Ba and 25% Nb", "family": "dipole layers between amorphous silica and largely crystalline hafnia", "design": {"dopant": "Nb", "codopant": "Ba", "share": 75}, "added_cations_1e14_per_cm2": {"Ba": 5.44, "Nb": 1.81}, "method": "Learned potentials made this structure. NEP89 quenched the two films, and PET-MAD relaxed them, and then, with every mass set to 25 u, melted the middle of the stack at 5000 K, held it at 3200 K for 4.5 ps, cooled it to 1400 K in 9 ps and then to 100 K, and relaxed it. r²SCAN at 500 eV (PAW, Γ point, dipole correction) then relaxed it for up to 12 steps, towards 0.12 eV/Å. Atoms tagged 0 stayed where the potentials put them, and those tagged 2 moved as one body. The undoped stacks' and crystalline oxides' values were calculated beforehand in the DFT code, with the same PAW files. A threshold shift is the vacuum step of a blank, which is the same stack with a layer of HfO₂, less this stack's.", "check_against_measurements": "This method missed its check: for six elements, differences between mean shifts were 0.32 V off, where 0.25 was allowed and predicting no change gives 0.44. That supports a large change's direction, and not its size. The other quantities are unchecked. No measured shift was compared for Ba. No measured shift was compared for Nb.", "limits": "There is no silicon channel, gate metal or fixed charge, and the layer was put at the interface by hand. The potentials have no explicit long-range electrostatics. PET-MAD's energies favour large dipoles more than r²SCAN's do, so it probably exaggerates differences between layers. The slab's free faces can set its gap. The melt's height is fixed by an assumed volume for each oxide, which the added thickness mostly repeats.", "note": "This is one small glass. Its step scatters from glass to glass by 0.6 to 1.2 V, depending on the layer, so only the mean of many is a prediction. A state's shares are as the DFT code divides it among the atoms, and another division would give other shares.", "zero_of_the_shifts": "The blank only adds HfO₂ to HfO₂, which should shift nothing, yet its vacuum step lies 0.26 ± 0.05 V from that of the stack with no layer, for an unknown cause. So the zero of these shifts is unsure by about that much, and those from the blank were mostly more negative than the measured ones.", "threshold_shift_of_all_cells_V": {"mean": -1.18, "standard_error": 0.075, "cells": 127, "mean_from_the_stack_with_no_layer": -0.92}, "r2SCAN": {"vacuum_step_hafnia_less_silica_eV": -0.3, "slab_gap_eV": 3.695, "highest_filled_state_shares": {"O": 0.95, "Si": 0.0, "Hf": 0.04, "Nb": 0.0, "Ba": 0.0}, "lowest_empty_state_shares": {"O": 0.33, "Si": 0.0, "Hf": 0.05, "Nb": 0.6, "Ba": 0.02}, "threshold_shift_V": -0.474, "largest_force_left_eV_per_angstrom": 0.114, "dopants": {"Ba": {"effective_coordination_number": 6.74, "oxygen_bond_angstrom": 2.775, "share_of_its_oxygens_on_Si": 0.49, "share_of_its_oxygens_on_Hf": 0.54}, "Nb": {"effective_coordination_number": 4.11, "oxygen_bond_angstrom": 1.882, "share_of_its_oxygens_on_Si": 0.0, "share_of_its_oxygens_on_Hf": 0.78}}, "Si_O_Si_bridges": 45, "oxygens_on_one_Si": 7, "O_O_bonds": 0}, "structure_from_the_learned_potentials": {"cell_angstrom": [10.5, 10.5, 30.0], "elements": "O O O O O O Si O O O O Si O Si O O O O O O Si Si O O O Si O O Si Si O O Si O O O Si Si O O O Si O Si O Si O O O O O Si Si Si O O Si Si O Si O Si O Si O O O Si O O O Si O O O Hf O O O Hf Hf Hf O O O Hf Hf O O O O O O O O O O O Hf O O Hf O Hf O Hf O O Hf Hf O O Hf O O Hf Hf Hf O O O O O Hf Hf Hf O O O O O O Hf O O O Hf Hf O O Hf Hf O O O Nb O O Ba O Ba O Ba O O Ba O O O Nb O Ba Ba", "tags": "1000110101101101010001000110101111010011010010111001100011011011001000101211222212112122121222211111122121122121211221122221211112122112111222121111111111111111111", "positions_angstrom": [[0.231, 6.161, 13.063], [0.661, 9.747, 8.339], [6.392, 0.08, 6.074], [7.056, 6.276, 7.964], [9.01, 1.147, 11.99], [6.551, 4.417, 9.803], [3.548, 4.322, 8.585], [0.666, 1.051, 13.391], [1.014, 5.761, 5.716], [2.161, 8.735, 10.486], [6.121, 7.781, 13.696], [2.032, 4.522, 6.015], [4.675, 6.7, 11.884], [6.956, 9.497, 10.06], [0.21, 8.219, 6.221], [8.603, 2.136, 9.642], [8.786, 9.761, 7.063], [3.598, 5.374, 9.81], [6.623, 9.384, 8.488], [3.448, 2.837, 9.233], [7.683, 5.137, 8.894], [6.35, 7.266, 12.141], [4.848, 4.446, 7.616], [6.923, 8.059, 6.138], [3.56, 4.6, 5.363], [10.281, 6.172, 9.721], [6.881, 5.598, 12.169], [0.083, 6.417, 8.127], [1.682, 9.956, 9.634], [8.781, 2.547, 8.088], [8.554, 9.291, 10.286], [2.555, 5.224, 12.287], [0.632, 2.528, 14.215], [0.664, 4.166, 17.112], [0.452, 0.403, 5.96], [0.557, 3.571, 12.939], [10.4, 6.648, 6.517], [6.131, 1.59, 6.641], [0.614, 5.046, 10.582], [10.16, 9.385, 12.39], [1.228, 3.154, 5.566], [0.912, 5.01, 12.218], [7.602, 1.926, 7.2], [0.953, 1.858, 6.527], [10.365, 7.515, 10.611], [5.069, 4.354, 6.009], [8.72, 5.776, 9.927], [6.164, 8.379, 10.915], [7.154, 2.876, 11.817], [2.431, 1.623, 7.136], [10.278, 2.245, 7.581], [10.491, 0.462, 12.008], [7.846, 1.646, 10.971], [3.51, 1.493, 8.328], [5.62, 2.829, 5.689], [5.017, 1.381, 7.794], [9.263, 8.364, 11.416], [6.403, 4.249, 11.402], [8.871, 6.285, 6.031], [3.9, 5.379, 11.397], [0.864, 0.541, 10.671], [7.275, 6.494, 6.372], [8.133, 7.643, 12.295], [5.581, 9.194, 14.443], [2.263, 4.556, 7.627], [8.531, 4.134, 7.956], [6.719, 0.534, 10.617], [10.399, 9.663, 6.893], [6.222, 5.468, 5.617], [3.064, 0.186, 9.138], [6.316, 9.134, 15.937], [7.186, 9.444, 6.953], [5.566, 6.561, 18.846], [4.069, 10.247, 24.625], [3.903, 1.312, 20.978], [0.677, 5.549, 19.259], [9.306, 2.6, 22.623], [7.565, 7.806, 24.579], [7.571, 10.249, 24.628], [5.816, 3.848, 24.207], [5.856, 2.52, 20.464], [7.568, 1.189, 23.102], [9.434, 1.985, 18.721], [6.894, 9.176, 19.446], [4.067, 2.554, 24.574], [2.17, 2.733, 20.541], [4.072, 6.434, 23.102], [9.318, 0.07, 22.814], [5.557, 1.182, 18.968], [4.066, 4.997, 24.633], [2.246, 4.206, 19.053], [2.312, 2.594, 22.622], [0.572, 4.994, 24.637], [9.313, 7.848, 22.622], [5.82, 0.071, 22.81], [0.511, 4.011, 20.732], [7.451, 3.862, 20.503], [9.816, 2.551, 15.203], [4.057, 5.19, 19.277], [7.417, 6.548, 20.749], [2.475, 1.778, 18.648], [5.821, 9.099, 24.2], [5.814, 2.597, 22.619], [2.541, 3.224, 17.11], [7.566, 4.998, 24.637], [9.277, 2.902, 20.533], [7.652, 1.402, 20.995], [0.562, 2.552, 24.578], [9.315, 3.848, 24.212], [5.849, 7.84, 20.462], [5.82, 5.318, 22.818], [4.122, 3.761, 20.675], [7.568, 6.437, 23.107], [3.839, 4.732, 17.134], [3.978, 9.064, 14.532], [2.322, 9.096, 24.2], [0.572, 6.431, 23.105], [6.432, 10.225, 17.789], [1.842, 9.555, 19.602], [2.328, 7.843, 22.615], [7.561, 2.555, 24.58], [4.075, 7.804, 24.573], [9.32, 5.321, 22.825], [2.466, 7.907, 20.501], [4.068, 1.185, 23.1], [7.336, 5.33, 19.023], [0.766, 6.736, 20.885], [4.197, 9.077, 20.55], [0.516, 1.453, 20.993], [0.577, 7.802, 24.572], [4.496, 9.612, 17.838], [2.32, 5.316, 22.815], [9.319, 9.1, 24.205], [5.997, 3.618, 15.029], [5.75, 3.913, 18.687], [0.57, 10.243, 24.631], [9.429, 3.226, 17.226], [3.588, 0.115, 19.308], [9.487, 7.954, 15.386], [2.316, 0.068, 22.811], [0.567, 1.184, 23.104], [2.318, 3.847, 24.208], [4.091, 6.535, 20.971], [5.821, 7.846, 22.615], [2.561, 6.687, 18.863], [5.926, 3.034, 16.732], [7.693, 4.149, 17.053], [4.256, 2.147, 16.497], [4.098, 7.43, 16.654], [8.579, 9.734, 17.487], [9.57, 9.778, 20.192], [1.98, 2.674, 15.092], [2.241, 8.1, 12.773], [7.037, 1.488, 16.692], [6.126, 0.031, 13.731], [4.408, 1.941, 13.8], [7.777, 6.701, 17.428], [10.421, 7.306, 18.279], [4.82, 4.048, 11.76], [9.084, 7.942, 17.163], [9.323, 4.68, 18.961], [8.509, 5.771, 14.335], [8.497, 0.062, 14.786]]}, "structure_after_r2SCAN": {"cell_angstrom": [10.5, 10.5, 30.0], "elements": "O O O O O O Si O O O O Si O Si O O O O O O Si Si O O O Si O O Si Si O O Si O O O Si Si O O O Si O Si O Si O O O O O Si Si Si O O Si Si O Si O Si O Si O O O Si O O O Si O O O Hf O O O Hf Hf Hf O O O Hf Hf O O O O O O O O O O O Hf O O Hf O Hf O Hf O O Hf Hf O O Hf O O Hf Hf Hf O O O O O Hf Hf Hf O O O O O O Hf O O O Hf Hf O O Hf Hf O O O Nb O O Ba O Ba O Ba O O Ba O O O Nb O Ba Ba", "tags": "1000110101101101010001000110101111010011010010111001100011011011001000101211222212112122121222211111122121122121211221122221211112122112111222121111111111111111111", "positions_angstrom": [[0.174, 5.963, 13.008], [0.661, 9.747, 8.339], [6.392, 0.08, 6.074], [7.056, 6.276, 7.964], [9.072, 1.174, 11.955], [6.551, 4.391, 9.772], [3.548, 4.322, 8.585], [0.816, 0.943, 13.262], [1.014, 5.761, 5.716], [2.123, 8.819, 10.586], [6.164, 7.692, 13.639], [2.032, 4.522, 6.015], [4.722, 6.707, 11.83], [6.989, 9.49, 10.045], [0.21, 8.219, 6.221], [8.621, 2.144, 9.634], [8.786, 9.761, 7.063], [3.608, 5.402, 9.772], [6.623, 9.384, 8.488], [3.448, 2.837, 9.233], [7.683, 5.137, 8.894], [6.396, 7.231, 12.071], [4.848, 4.446, 7.616], [6.923, 8.059, 6.138], [3.56, 4.6, 5.363], [10.293, 6.139, 9.705], [6.916, 5.579, 12.094], [0.083, 6.417, 8.127], [1.677, 9.975, 9.629], [8.781, 2.547, 8.088], [8.59, 9.259, 10.21], [2.564, 5.34, 12.222], [0.871, 2.453, 14.001], [1.036, 4.184, 16.808], [0.452, 0.403, 5.96], [0.809, 3.408, 12.674], [10.4, 6.648, 6.517], [6.131, 1.59, 6.641], [0.649, 4.988, 10.48], [10.184, 9.387, 12.285], [1.228, 3.154, 5.566], [0.959, 4.934, 12.111], [7.602, 1.926, 7.2], [0.953, 1.858, 6.527], [10.411, 7.474, 10.597], [5.069, 4.354, 6.009], [8.726, 5.772, 9.922], [6.194, 8.369, 10.876], [7.139, 2.85, 11.79], [2.431, 1.623, 7.136], [10.278, 2.245, 7.581], [10.536, 0.454, 11.905], [7.874, 1.642, 10.962], [3.51, 1.493, 8.328], [5.62, 2.829, 5.689], [5.017, 1.381, 7.794], [9.291, 8.342, 11.352], [6.401, 4.229, 11.373], [8.871, 6.285, 6.031], [3.921, 5.413, 11.356], [0.837, 0.618, 10.542], [7.275, 6.494, 6.372], [8.168, 7.627, 12.23], [5.781, 9.22, 14.223], [2.263, 4.556, 7.627], [8.531, 4.134, 7.956], [6.765, 0.525, 10.584], [10.399, 9.663, 6.893], [6.222, 5.468, 5.617], [3.064, 0.186, 9.138], [6.587, 9.167, 15.667], [7.186, 9.444, 6.953], [5.932, 6.553, 18.47], [4.442, 10.202, 24.269], [4.242, 1.28, 20.634], [1.053, 5.513, 18.889], [9.678, 2.556, 22.267], [7.938, 7.762, 24.223], [7.944, 10.205, 24.271], [6.189, 3.803, 23.851], [6.231, 2.498, 20.125], [7.941, 1.145, 22.746], [9.784, 1.978, 18.368], [7.254, 9.164, 19.149], [4.44, 2.509, 24.218], [2.529, 2.698, 20.199], [4.444, 6.389, 22.745], [9.691, 0.025, 22.457], [5.876, 1.161, 18.658], [4.439, 4.952, 24.277], [2.645, 4.171, 18.715], [2.684, 2.549, 22.266], [0.944, 4.949, 24.281], [9.686, 7.803, 22.266], [6.193, 0.026, 22.454], [0.867, 3.978, 20.35], [7.829, 3.842, 20.147], [10.069, 2.547, 14.971], [4.441, 5.146, 18.951], [7.774, 6.518, 20.384], [2.8, 1.731, 18.313], [6.194, 9.054, 23.843], [6.187, 2.553, 22.263], [2.886, 3.167, 16.801], [7.939, 4.954, 24.281], [9.637, 2.867, 20.192], [8.029, 1.372, 20.632], [0.934, 2.507, 24.222], [9.688, 3.804, 23.856], [6.201, 7.814, 20.117], [6.193, 5.274, 22.461], [4.5, 3.728, 20.346], [7.941, 6.392, 22.751], [4.263, 4.622, 16.78], [4.167, 9.24, 14.317], [2.695, 9.051, 23.844], [0.945, 6.386, 22.749], [6.743, 10.216, 17.507], [2.184, 9.497, 19.264], [2.7, 7.798, 22.259], [7.934, 2.511, 24.224], [4.448, 7.76, 24.217], [9.692, 5.277, 22.469], [2.828, 7.854, 20.15], [4.441, 1.14, 22.744], [7.694, 5.323, 18.678], [1.143, 6.686, 20.527], [4.546, 9.037, 20.223], [0.885, 1.419, 20.635], [0.95, 7.757, 24.216], [4.827, 9.56, 17.546], [2.693, 5.271, 22.459], [9.692, 9.056, 23.849], [6.27, 3.627, 14.688], [6.122, 3.896, 18.37], [0.942, 10.198, 24.274], [9.768, 3.273, 16.935], [3.91, 0.07, 18.996], [9.913, 7.992, 15.082], [2.689, 0.023, 22.455], [0.94, 1.139, 22.748], [2.69, 3.803, 23.851], [4.462, 6.489, 20.61], [6.194, 7.802, 22.259], [2.936, 6.647, 18.492], [6.191, 3.055, 16.392], [8.002, 4.137, 16.686], [4.562, 2.076, 16.158], [4.394, 7.38, 16.342], [8.903, 9.729, 17.177], [9.939, 9.755, 19.851], [2.242, 2.584, 14.831], [2.15, 8.076, 12.869], [7.276, 1.483, 16.379], [6.4, -0.044, 13.412], [4.579, 1.765, 13.541], [8.17, 6.691, 17.036], [10.791, 7.293, 17.959], [4.812, 4.06, 11.709], [9.477, 7.962, 16.841], [9.673, 4.698, 18.587], [8.462, 5.75, 14.318], [8.716, 0.09, 14.598]]}, "run_times": ["melt and quench of 2 cells with the learned potential PET-MAD, 64 runs (163 atoms): 2,901 to 10,385 s each on 4 vCPUs (AMD EPYC, Intel Xeon).", "r²SCAN relaxation, 127 runs (163 atoms): 127 to 1,508 s each on 16 vCPUs (AMD EPYC, Intel Xeon).", "HSE06 single point, 4 runs (163 atoms): 476 to 915 s each on 16 vCPUs (AMD EPYC, Intel Xeon)."]}